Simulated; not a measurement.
{"solid": "Ni3Al", "about": "A crystal that was tested as a rival to conductors in their atomic layer deposition. It may be unstable, or no solid at these temperatures. It was relaxed from a database's structure, with no shaking. No other forms were searched, so this needn't be the lowest or the usual one.", "method": "Plane-wave PAW DFT, with no Hubbard U or spin–orbit coupling. rev-vdW-DF2 made the structures, and the other functionals are single points on those. Each energy had a search for lower electronic states, and is extrapolated to no smearing. optB88-vdW is close kin to rev-vdW-DF2, so their agreement shows little, and RPBE has no dispersion, which leaves layered and molecular crystals strained or unbound. Every functional's thermal terms come from rev-vdW-DF2's harmonic phonons (by phonopy), at a fixed volume, with no electronic, magnetic or configurational entropy. Melting, sublimation and other changes of phase are ignored.", "lab_check": "Against 26 measured enthalpies of formation of silicides and aluminides, the mean absolute error was 0.032 eV an atom (5.9% of the mean size) in rev-vdW-DF2, 0.046 (8.6%) in r²SCAN+rVV10, 0.049 (9.1%) in optB88-vdW and 0.026 (4.8%) in RPBE. In rev-vdW-DF2, 226 differences between them of over 0.1 eV an atom (0.29 on average) were 15% off, and 100% had the right sign. So rev-vdW-DF2 met our pass mark (0.07 eV an atom and 15%, with differences under 50% off and 85% right in sign). Other solids weren't checked.", "formation_in_eV_an_atom": {"from": "solid Ni and solid Al", "static_energy": {"rev-vdW-DF2": -0.437, "r²SCAN+rVV10": -0.419, "optB88-vdW": -0.438, "RPBE": -0.418}, "agreement_on_that": "The methods agree on the sign, and range over 0.02 eV an atom, or 5% of their mean.", "enthalpy_at_298_K": {"rev-vdW-DF2": -0.436, "r²SCAN+rVV10": -0.418, "optB88-vdW": -0.437, "RPBE": -0.417}, "free_energy_at_200_°C": {"rev-vdW-DF2": -0.431, "r²SCAN+rVV10": -0.413, "optB88-vdW": -0.432, "RPBE": -0.411}, "free_energy_at_300_°C": {"rev-vdW-DF2": -0.43, "r²SCAN+rVV10": -0.412, "optB88-vdW": -0.431, "RPBE": -0.41}, "free_energy_at_400_°C": {"rev-vdW-DF2": -0.428, "r²SCAN+rVV10": -0.41, "optB88-vdW": -0.43, "RPBE": -0.409}}, "in_rev-vdW-DF2": {"space_group": "Pm-3m (221)", "volume_in_Å³_an_atom": 11.17, "shortest_distances_in_Å": {"Al–Ni": 2.509, "Ni–Ni": 2.509}, "structure": {"cell": {"a_Å": 3.548, "b_Å": 3.548, "c_Å": 3.548, "alpha": 90.0, "beta": 90.0, "gamma": 90.0}, "fractional_positions": "Al 0.0000 0.0000 0.0000; Ni 0.0000 0.5000 0.5000; Ni 0.5000 0.0000 0.5000; Ni 0.5000 0.5000 0.0000"}, "phonons": {"atoms_in_the_supercell": 48, "highest_in_cm⁻¹_with_no_LO–TO_splitting": 342, "zero_point_energy_in_eV_an_atom": 0.041, "entropy_at_298_K_in_J/K_a_mole_of_formula_units": 105.6}}, "moments_in_μB": {"rev-vdW-DF2": {"largest_on_an_atom": 0.24, "net_a_formula_unit": 0.71}, "r²SCAN+rVV10": {"largest_on_an_atom": 0.33, "net_a_formula_unit": 0.91}, "optB88-vdW": {"largest_on_an_atom": 0.24, "net_a_formula_unit": 0.7}, "RPBE": {"largest_on_an_atom": 0.26, "net_a_formula_unit": 0.76}}, "doubts": ["Only collinear magnetic orders that fit this cell were searched."], "run_times": ["rev-vdW-DF2 relaxation of a crystal (4 atoms): 5 s on 16 vCPUs (AMD EPYC).", "rev-vdW-DF2 single point, with a search for lower electronic states (4 atoms): 11 s on 16 vCPUs (AMD EPYC).", "r²SCAN+rVV10 single point, with a search for lower electronic states (4 atoms): 12 s on 16 vCPUs (AMD EPYC).", "optB88-vdW single point, with a search for lower electronic states (4 atoms): 12 s on 16 vCPUs (AMD EPYC).", "RPBE single point, with a search for lower electronic states (4 atoms): 8 s on 16 vCPUs (AMD EPYC).", "rev-vdW-DF2 forces for phonopy's finite displacements, in the DFT code (48 atoms): 207 s on 16 vCPUs (AMD EPYC)."]}